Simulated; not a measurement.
{"formula": "FeTiO3", "space_group": "Cc", "property": "relaxed structure and formation energy", "method": {"name": "r²SCAN+U (U = 2.5 eV on Fe and 1.4 eV on Ti)", "program": "dft", "known_error": "On oxides and halides with a U in our tests, it missed measured formation enthalpies by 0.03 eV per atom and volumes by 1% on average. Its competing phases and elements may have used one too. Put on one zero, their energies agreed within 0.13 meV per atom in nine of ten, but about one magnetic run in fifty ended in another state."}, "notes": ["A learned potential took the relaxation's first steps, and DFT finished it. No distortion of lower symmetry was looked for, except any that an order of spins or orbitals brings, so the crystal may be unstable against one.", "The hull is built from a list of measured and predicted phases of these elements, in the same method. Most of those were relaxed by a learned potential and then loosely by DFT, which in a few left the potential's cell as it was.", "The energies of the metals with a U, and of O₂, F₂ and Cl₂, each have a shift that is fitted to measured formation enthalpies.", "A label such as O1 counts that element's sites, in the structure's order.", "The measured crystal that matches it was made under high pressure, and may be only metastable at normal pressure.", "The formation energy is relative to Fe's fitted energy, Ti's fitted energy and O₂'s fitted energy.", "A real form can lie above another if it is made at high pressure or temperature. DFT can also misrank two forms, as r²SCAN puts rutile above anatase, and hcp Co above bcc.", "In our tests on oxides, the gap in r²SCAN with a U missed measured ones by 0.5 eV on average, and was about as often too wide as too narrow.", "r²SCAN+U can choose the wrong magnetic order, or give one to a crystal that really has none.", "With a U, an order of the d orbitals can distort a crystal far more than it really does."], "caution": "Some of these results are doubtful; see the notes after them.", "values": {"formation_energy_eV_per_atom": -2.567, "energy_above_hull_meV_per_atom": 25, "band_gap_eV": 1.72, "gap_is_direct": false, "least_direct_gap_eV": 1.78, "density_g_per_cm3": 4.79, "volume_Å3_per_atom": 10.53, "magnetic_order": "antiferromagnetic", "kind_of_order_is_decided_in_this_method": true, "net_moment_μB_per_formula_unit": 0.0, "dimensions_of_bonding": 3, "is_polar": true, "nearest_neighbours_Å": {"Ti–O": 1.85, "Fe–O": 2.01}, "neighbours": {"Fe": "6 O at 2.01 to 2.25 Å [FeO₆ octahedron, uneven bonds, angles 77 to 107°]", "Ti": "6 O (3 at 1.85 to 1.88 and 3 at 2.11 to 2.17 Å) [TiO₆ octahedron, uneven bonds, angles 78 to 101°]", "O1": "2 Ti at 1.87 and 2.17 Å and 2 Fe at 2.01 and 2.25 Å", "O2": "2 Ti at 1.85 and 2.11 Å and 2 Fe at 2.12 and 2.18 Å", "O3": "2 Ti at 1.88 and 2.14 Å and 2 Fe at 2.12 and 2.13 Å"}, "shortest_distances_of_other_pairs_Å": {"Fe–Ti": 2.95, "Ti–Ti": 3.71, "Fe–Fe": 3.72}, "lowest_mixture_of_other_formulas": [{"formula": "FeTi2O5", "space_group": "Cmcm", "share_of_atoms": 0.533, "formation_energy_eV_per_atom": -2.857, "structure_is_from": "the Materials Project"}, {"formula": "Fe2TiO4", "space_group": "P4_3", "share_of_atoms": 0.467, "formation_energy_eV_per_atom": -2.259, "structure_is_by_analogy": true}], "energy_above_that_mixture_meV_per_atom": 11}, "measured": ["Measured at an unlisted temperature, in space group R3c: a = 5.123 Å and c = 13.760 Å (Leinenweber et al., Physics and Chemistry of Minerals 22, 251, 1995; COD 9006335). That crystal was made under high pressure. The relaxed volume is 1.0% larger. The relaxed crystal is less symmetric than the measured one: its cell's shape differs by strains of up to 0.9%, and its atoms are displaced by up to 0.07 Å.", "The measured magnetic order is antiferromagnetic, with weak ferromagnetism from canting, by magnetic susceptibility and heat capacity, on a polycrystal, at low temperature (Varga et al., arXiv:0905.3332, 2009).", "The measured Néel temperature is about 110 K, by magnetic susceptibility and heat capacity, on a polycrystal (Varga et al., arXiv:0905.3332, 2009).", "The measured bulk modulus is 182 ± 7 GPa (quoted by Linton et al., American Mineralogist, 1999).", "A real order can be non-collinear, or repeat over a longer distance than any of the few arrangements that are calculated.", "Measured on FeTiO3 (ilmenite, R-3): density 4.72 g/cm³ (from specific gravity).", "Measured on FeTiO3 (ilmenite, R-3): density 4.788 g/cm³ (298 K, X-ray diffraction).", "Measured on FeTiO3 (ilmenite, R-3): density 4.67 g/cm³ (average for natural mineral samples).", "Measured on FeTiO3 (ilmenite, R-3): formation enthalpy -1239 kJ/mol (298 K).", "Measured on FeTiO3 (R-3): formation enthalpy -1207.1 kJ/mol, or -2.5022 eV/atom (298 K).", "Measured on FeTiO3 (ilmenite, R-3): formation enthalpy -1231.9 kJ/mol (298 K, internally consistent dataset, optimised value).", "Measured on TiFeO3 (R-3): volume 10.53 Å³/atom (diffraction)."], "structure": {"cell": {"a": 8.855, "b": 5.16, "c": 5.444, "beta": 122.16}, "sites": [["Fe", "4a", 0, 0.2461, 0], ["Ti", "4a", 0.2087, 0.2448, 0.6403], ["O", "4a", 0.1236, 0.4367, 0.833], ["O", "4a", 0.2498, 0.0687, 0.3311], ["O", "4a", 0.4432, 0.3692, 0.8179]], "relaxed_in": "r²SCAN+U (U = 2.5 eV on Fe and 1.4 eV on Ti)", "before_relaxation": {"source": "a measured one from the Crystallography Open Database", "space_group": "R3c", "cell": {"a": 5.123, "c": 13.76}, "sites": [["Fe", "6a", 0, 0, 0], ["Ti", "6a", 0, 0, 0.2129], ["O", "18b", 0.0449, 0.3446, 0.277]]}}, "notes_on_the_results": {"notes": ["The crystal's relaxation began in space group R3c with 10 atoms in the primitive cell, and didn't keep that symmetry.", "Through its 6 O, Fe shares a face with 1 Ti, edges with 3 Ti, and corners with 6 Fe (Fe–O–Fe 122 to 125°) and 3 Ti. Through its 6 O, Ti shares a face with 1 Fe, edges with 3 Fe, and corners with 3 Fe and 6 Ti (Ti–O–Ti 139 to 140°).", "The crystal lies 25 meV per atom above another structure of this formula, one from the Materials Project in space group P-1. That structure has a formation energy of −2.592 eV per atom and 10.6 Å³ per atom, and is listed with 10 atoms in its primitive cell. On its own mesh of k-points, that structure's gap is 1.8 eV in r²SCAN+U (a full calculation may find another magnetic order, and a gap that differs by about 1 eV).", "Occupations of the d shells' natural orbitals, out of 1 for each spin, with U = 2.5 eV on Fe and 1.4 eV on Ti: Fe, majority 1.00 × 2, 0.99 × 3 and minority 0.95, 0.13, 0.09, 0.04 × 2; Ti, majority 0.29, 0.28, 0.19, 0.18, 0.17 and minority 0.28 × 2, 0.18, 0.17, 0.16.", "The electrons with a U may settle in several states, and this is the lowest that a search found in this cell. The orbitals with a U have less symmetry than the starting structure, and the atoms were free to follow.", "The band gap is indirect, from a point near k = (0.29, 0.13, −0.58) to a point near k = (0.95, 0.4, −0.32). The least direct gap lies at a point near k = (0.99, 0.22, −0.04). Here k is in the reciprocal axes of the conventional cell."]}, "run_times": {"relaxation_and_ground_state": ["The learned potential PET-OMat, first guess at the structure, which DFT may not use (10 atoms): 10 s on 4 vCPUs (AMD EPYC).", "r²SCAN+U single point, 15 runs: from 8 s (10 atoms, 96 k-points, light settings) to 43 s (20 atoms, 48 k-points, spin-polarised, light settings) on 4 vCPUs, summing to 5.7 min.", "r²SCAN+U single point, 5 runs (20 atoms, spin-polarised, light settings): from 14 s (50 k-points) to 20 s (64 k-points) on 16 vCPUs (AMD EPYC), summing to 81 s.", "r²SCAN+U search for the lowest filling of the orbitals, 3 runs (10 atoms, 3×3×3 k-mesh, spin-polarised, light settings): 40 s to 3.8 min each on 4 vCPUs (AMD EPYC), summing to 6.6 min.", "r²SCAN+U relaxation (10 atoms, 108 k-points, spin-polarised, 12 steps): 84 s on 4 vCPUs (AMD EPYC).", "r²SCAN+U relaxation, 4 runs (10 atoms, spin-polarised): from 19 s (96 k-points, 5 steps) to 70 s (392 k-points, 7 steps) on 16 vCPUs (AMD EPYC), summing to 2.5 min.", "r²SCAN+U single point with band energies, 3 runs (10 atoms, 392 k-points, spin-polarised): from 23 s (bands at 144 k-points) to 37 s (bands at 264 k-points) on 16 vCPUs (AMD EPYC), summing to 91 s.", "Together these used 2.4 vCPU-hours."]}}